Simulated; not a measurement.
{"formula": "MgMn2FeC", "space_group": "P4/mmm", "property": "orbital make-up of the electronic states", "method": {"name": "r²SCAN, with Löwdin's projections of the states", "program": "our DFT code", "known_error": "In our tests on 61 crystals, our DFT code and VASP agreed within 0.05 eV on a centre and 1 point on a share nine times in ten, but another choice of orbitals often changes a share by 10 to 60% of itself, and typically moves a centre by 0.1 eV, or by 0.3 for an early metal's d and 0.7 for a metal's p."}, "notes": ["Our DFT code projects the states on free atoms' orbitals, made orthogonal by Löwdin's method, and our own script averages over energy, so counts and shares are approximate.", "A shell's centre is the mean energy of the middle 80% of its filled states, over all its element's atoms, and its marks are the means around their 10% and 90% points. Its count includes its share of the bonds, so a formally empty shell has one too.", "Energies are from the Fermi level, and states are counted down to −12 eV, or −17 for C 2p. A shell may have gaps between its marks, so its centre is a mean and needn't be a level. Weight in a distant band can pull a mark far out, and the centre too.", "Densities of states are of both spins, and are converged to about 5%, except beside narrow peaks and in dips. Those at the Fermi level are averaged over about 0.1 eV, so beside a steep edge they take in its tail.", "The rest of the states lies in shells that aren't named, such as most elements' outer s, or in no orbital, as between the atoms. Most metals' empty p shells aren't projected on, so their neighbours' counts and shares take in part of that weight.", "The remaining notes are on the crystal's structure and ground state.", "r²SCAN puts the magnetic metals Cr, Fe and Co too low in energy beside many of their compounds, so one that has been made can seem unstable, most of all where that element is among its competing phases.", "A non-collinear magnetic order, of which none was calculated, may be lower.", "r²SCAN can give a metal moments that are too large, or that the real one lacks, and can choose the wrong order.", "r²SCAN's large moments on Mn made several metals' volumes over 5% too large in our tests."], "caution": "The crystal's structure or ground state is in some doubt; see the notes after the results.", "structure": {"cell": {"a": 4.051, "c": 3.861}, "sites": [["Mg", "1a", 0, 0, 0], ["Mn", "2e", 0, 0.5, 0.5], ["Fe", "1c", 0.5, 0.5, 0], ["C", "1d", 0.5, 0.5, 0.5]], "relaxed_in": "r²SCAN", "starting_structure": "a calculated one from the Alexandria database"}, "values": {"filled_shells": {"Mn 3d": {"electrons_per_atom": 5.7, "centre_eV": -2.69, "lower_mark_eV": -4.7, "upper_mark_eV": -0.8}, "Fe 3d": {"electrons_per_atom": 6.7, "centre_eV": -2.53, "lower_mark_eV": -4.8, "upper_mark_eV": -0.6}, "C 2p": {"electrons_per_atom": 3.7, "centre_eV": -4.71, "lower_mark_eV": -6.6, "upper_mark_eV": -1.6}}, "states_at_the_fermi_level_per_eV_per_atom": 0.49, "mean_states_per_eV_per_atom_in_ranges_from_the_fermi_level": {"−1.5 to 0 eV": 0.72, "−0.3 to 0 eV": 0.52, "0 to 0.3 eV": 0.43, "0 to 1.5 eV": 0.62}, "shares_at_the_fermi_level_percent": {"Mn 3d": 40, "Fe 3d": 36, "C 2p": 5, "the rest": 18}, "states_at_the_fermi_level_per_eV_per_atom_of_its_element": {"Mn 3d": 0.49, "Fe 3d": 0.89, "C 2p": 0.13}}, "ground_state": {"method": "r²SCAN", "program": "our DFT code", "energy_above_hull_meV_per_atom": 53, "magnetic_order": "antiferromagnetic"}, "notes_on_the_results": {"notes": ["Within 1.5 eV of the Fermi level the density of states, per eV and atom and averaged over about 0.1 eV, is highest (0.99) at +1.05 eV. Within 1.5 eV of the Fermi level it is lowest (0.32) at +0.50 eV.", "The remaining notes are on the crystal's structure and ground state.", "In its magnetic order, a distortion strains the crystal by up to 0.9% and shifts atoms by up to 0.05 Å, which is averaged out in the structure that is given."]}, "run_times": {"this_property": ["Our DFT code, r²SCAN single point with density of states (20 atoms, 196 k-points, 1,372-point k-mesh for the density of states, spin-polarised): 1.9 min on 16 vCPUs (AMD EPYC)."]}}